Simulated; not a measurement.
{"reaction": "[Ce(H₂PO₄)(H₂O)₈]³⁺ + H₂PO₄⁻ ⇌ [Ce(H₂PO₄)₂(H₂O)₇]²⁺ + H₂O", "what": "Binding of H₂PO₄⁻, to give Ce(IV) with 2 × phosphate, at a net charge of +2", "ligand": {"name": "phosphate", "as_a_neutral_molecule": "H₃PO₄", "SMILES_without_its_movable_protons,_and_with_its_donors_numbered": "[O-:1]P([O-:2])([O-:3])=[O:4]"}, "about": "An equilibrium in water at 25 °C and infinite dilution, of the sort that decides what wet etches, cleans and polishes dissolve and keep in solution. A complex here has one central atom, and is given in its lowest form found, with whatever number of bound waters that has. Ions and ligands are crossed to fill series, so many of these species would really precipitate, polymerise or react further, or form too slowly to be seen, and none of that is considered.", "series": ["Binding of H₂PO₄⁻, to give M(IV) with 2 × phosphate, at a net charge of +2", "Binding of L, with a charge of −1, to give Ce(IV) with 2 × L, at a net charge of +2", "Binding of H₂PO₄⁻, to give Ce(IV) with n × phosphate, at a net charge of +4 − n"], "method": {"solvent": "There are two models of the water, both inside a continuum. The fuller one gives each solute 12 explicit outer waters, beyond any that are bound to its centre. The other has no outer waters. The continuum has no hydrogen bonds, and hydrates small or highly charged ions too weakly, so without outer waters a reaction that neutralises charge is often too favourable by many powers of ten.", "structures": "The learned potential OrbMol-v2, with a cheap continuum and corrections from DFT, searched the number of bound waters, the donors, the protons' places, the shape and the conformation. The lowest forms were then relaxed in B3LYP-D4 by PySCF, in C-PCM water with SMD's radii, with def2-SVP on H to F, def2-TZVP on heavier atoms (less the main groups' f functions), and diffuse functions on N, chalcogens and halogens. They were ranked by their free energy in ωB97M-V, the main method, less 8 kJ/mol for each bound water, which is our estimate of its gain from outer waters. The lowest was given outer waters, as were any close second and any likely form with one or two more bound waters, which may last only among outer ones. The lowest of those was then taken, by that method and the potential's vibrations, or by DFT's own where those were in doubt. It's used in every method. The model with no outer waters uses the form from which that cluster was begun, which needn't be its own lowest. Except under its clusters, a species is described below as it is with no outer waters.", "outer_waters": "The learned potential searched about 250 arrangements of the outer waters on that form, and B3LYP-D4 relaxed the whole of the likeliest cluster in which the solute keeps its protons and ligands. Its vibrations are from one-sided differences of DFT's forces, less the potential's estimate of their anharmonic error. A solute X has the chemical potential of X(H₂O)₁₂, less that of (H₂O)₁₂ at a twelfth of the liquid's concentration. One minimum so stands for the liquid's many arrangements. Bound waters may come off as it relaxes, which leaves more than 12 outer ones, and those further ones are subtracted at water's own chemical potential. The solute's conformation isn't searched again among the waters, so it may keep an inner hydrogen bond that they would really open. A free ligand, or an ion with only water's ligands, usually has the mean of two or three independent searches. Any CCSD(T) value with outer waters is ωB97M-V's, plus what CCSD(T) changes in the reaction without them, in which each proton is for this counted as H₃O⁺ less H₂O. There is none if a species has another form among the waters.", "free_energies": "All methods share the terms for nuclear motion: a rigid rotor with B3LYP-D4's unscaled harmonic vibrations, from differences of its forces, with Grimme's free-rotor entropy for modes under about 100 cm⁻¹. Small imaginary wavenumbers, which waters' nearly free turns often give, count as real. The terms include the spin's multiplicity and the symmetry number, which for a complex and its clusters is that of its donors on the nearest ideal polyhedron, halved if it's chiral and its ligand isn't. A linear complex has the whole molecule's, if that is larger. Other forms, conformers and orbital degeneracy aren't counted. Solutes are at 1 mol/L, and water is the pure liquid.", "stand_ins": "So it searched again, with a closed-shell element standing in for the centre, for the forms and outer waters of [Ce(H₂PO₄)(H₂O)₈]³⁺, and for the forms and outer waters of [Ce(H₂PO₄)₂(H₂O)₇]²⁺. DFT relaxed both results with the real element, and the second was taken if it was clearly lower or a new form.", "energies": "Final energies are single points by PySCF, in the def2-TZVPD basis with density fitting, in SMD's continuum of water at 25 °C, with SMD18's radii for Br and I and at least 2 Å for each metal. Elements past Kr have def2's scalar-relativistic core potentials, and there is no other relativity, no spin–orbit coupling and no counterpoise correction. The second continuum is C-PCM, with 1.2 times the van der Waals radii (1.32 Å for H, and at least 2.4 Å for metals) and no surface tensions. The values in a vacuum are on the same structures. There most ions with two or more negative charges don't bind their last electrons, which only the basis holds in. Ce has def2-TZVP, with no diffuse functions.", "water": "With outer waters, a water molecule's chemical potential is the step from (H₂O)₁₂ to (H₂O)₁₃, by the means of about 16 searches of each. Without them, it's that of one molecule in the continuum, at 55.34 mol/L.", "properties": "Charges, spins and Wiberg's bond orders are of ωB97M-V's orbitals in SMD, in intrinsic atomic orbitals that are built on the free atoms' Hartree–Fock orbitals. The frontier levels are that calculation's too, where the lowest empty one is often a diffuse state, and the dipole is about the centre of mass.", "tests": "Of 464 species that were searched again with twice the starts, 13 came out over 14 kJ/mol lower with outer waters, which is 2.5 powers of ten in a constant, and 13 as much higher. The largest fall was 25 kJ/mol. Of 925 searches of outer waters on ions that had several, 1 ended over 25 kJ/mol above their middle one, or the lower of two. Such a stray is left out, but wouldn't be noticed in a complex with a ligand, which nearly always has only one. In 189 reactions with no outer waters, ωB97M-V/def2-QZVPPD was 2.9 kJ/mol from the main method on average (4.2% of their free energies' mean size). In 189 reactions with no outer waters, ωB97M-V by Psi4 was 0.9 kJ/mol from the main method on average (1.3% of their free energies' mean size).", "runs": "The runs below include those on rival forms, whose warnings needn't apply to the forms that are used."}, "results": [{"model": "with 12 outer waters", "equation": "[Ce(H₂PO₄)(H₂O)₈]³⁺ + H₂PO₄⁻ ⇌ [Ce(H₂PO₄)₂(H₂O)₇]²⁺ + H₂O", "known_error": "Against 553 binding constants that were measured, or follow from measured constants, ωB97M-V's values with 12 outer waters were 2.5 powers of ten off on average (50% of their mean size), with a mean error of +1.8. The other methods' average misses were: PBE0-D3(BJ) 3.3, r²SCAN-D4 2.9, CCSD(T) 2.5 (on 131). Between like-charged cases that differ only in the ion or the ligand, the 2741 changes were off by 67% of their measured mean size, and 92% of the 1754 of a power of ten or more had the right sign. Within one oxidation state, the 2708 changes were off by 67% of their measured mean size, and 92% of the 1736 of a power of ten or more had the right sign. The check of ωB97M-V, whose marks were 2 powers of ten, 50% and 85%, was missed. For the 270 with a ligand that we class, like this one, as binding by one donor, the mean error was +0.3, with a standard deviation of 1.9. For the 51 with this case's charges, the mean error was +0.3, with a standard deviation of 2.1. For the 30 with this ligand, the mean error was −0.5, with a standard deviation of 2.0. Too few have this ion to give an error for those.", "scatter": "Independent searches of one solute's outer waters scatter by about 6 kJ/mol, which here is a standard deviation of about 1.5 in the value.", "log₁₀ K of binding": {"ωB97M-V": 6.5, "PBE0-D3(BJ)": 7.6, "r²SCAN-D4": 6.9}, "agreement": "The 3 methods agree in sign, and span 1.1, or 17% of ωB97M-V's value. They share the structures and the model of the water, whose errors aren't in that spread."}, {"model": "with no outer waters", "equation": "[Ce(H₂PO₄)(H₂O)₈]³⁺ + H₂PO₄⁻ ⇌ [Ce(H₂PO₄)₂(H₂O)₇]²⁺ + H₂O", "known_error": "Against 553 binding constants that were measured, or follow from measured constants, ωB97M-V's values with no outer waters were 9.3 powers of ten off on average (185% of their mean size), with a mean error of +9.3. The other methods' average misses were: PBE0-D3(BJ) 10.0, r²SCAN-D4 10.1, LC-ωPBE-D3(BJ) 10.4, CCSD(T) 9.1 (on 188). Between like-charged cases that differ only in the ion or the ligand, the 2741 changes were off by 121% of their measured mean size, and 93% of the 1754 of a power of ten or more had the right sign. Within one oxidation state, the 2708 changes were off by 120% of their measured mean size, and 93% of the 1736 of a power of ten or more had the right sign. The check of ωB97M-V, whose marks were 2 powers of ten, 50% and 85%, was missed. For the 270 with a ligand that we class, like this one, as binding by one donor, the mean error was +6.9, with a standard deviation of 5.1. For the 51 with this case's charges, the mean error was +10.5, with a standard deviation of 5.4. For the 30 with this ligand, the mean error was +6.5, with a standard deviation of 3.8. Too few have this ion to give an error for those.", "log₁₀ K of binding": {"ωB97M-V": 12.7, "PBE0-D3(BJ)": 14.1, "r²SCAN-D4": 14.3, "LC-ωPBE-D3(BJ)": 13.7}, "agreement": "The 4 methods agree in sign, and span 1.6, or 13% of ωB97M-V's value. They share the structures and the model of the water, whose errors aren't in that spread.", "in_another_continuum": {"ωB97M-V in C-PCM": 20.1}}], "free_energy's_parts_kJ_per_mol": {"ωB97M-V energy in a vacuum": -1131.2, "ωB97M-V SMD solvation": 1034.5, "B3LYP-D4 nuclear motion, with spin and symmetry": 24.3, "total with no outer waters": -72.4, "ωB97M-V change to the model with outer waters": 35.0, "total with 12 outer waters": -37.3}, "species": [{"species": "[Ce(H₂PO₄)(H₂O)₈]³⁺", "spin": "singlet", "coordination_number": 9, "shape": "tricapped trigonal prismatic", "bonds_to_the_centre": [{"donor": "phosphoryl O of H₂PO₄", "B3LYP-D4_lengths_Å": [2.204], "ωB97M-V_bond_orders": [0.88]}, {"donor": "H₂O", "B3LYP-D4_lengths_Å": [2.453, 2.453, 2.467, 2.489, 2.491, 2.495, 2.5, 2.524], "ωB97M-V_bond_orders": [0.44, 0.46, 0.42, 0.4, 0.4, 0.41, 0.4, 0.38]}], "ωB97M-V_charges_e": {"Ce": 1.5, "H₂PO₄": -0.34, "H₂O, on average": 0.23}, "the_ligands'_movable_protons_are_on": {"phosphoryl O": 2}, "most_positive_proton": {"on": "O", "ωB97M-V_charge_e": 0.448, "B3LYP-D4_bond_length_Å": 0.974}, "ωB97M-V_levels_eV": {"highest filled": -11.422, "lowest empty": -3.204}, "ωB97M-V_dipole_D": 24.53, "ωB97M-V_SMD_solvation_energy_kJ_per_mol": -1879.8, "B3LYP-D4_zero_point_energy_kJ_per_mol": 616.9, "symmetry_number": 1, "searched": {"relaxations by the learned potential": 880, "constitutions ranked by DFT": 86, "forms that DFT began to relax": 21}, "other_forms": [{"form": "[Ce(H₃PO₄)(OH)(H₂O)₆]³⁺", "spin": "singlet", "shape": "square antiprismatic", "donors": {"phosphoryl O of H₃PO₄": 1, "H₂O": 6, "OH": 1}, "the_ligands'_movable_protons_are_on": {"phosphoryl O": 3}, "free_energy_above_it_with_no_outer_waters_kJ_per_mol": {"ωB97M-V": -2.8, "PBE0-D3(BJ)": -9.6, "r²SCAN-D4": 3.1, "LC-ωPBE-D3(BJ)": -18.5}}, {"form": "[Ce(H₂PO₄)(H₂O)₇]³⁺", "spin": "singlet", "shape": "square antiprismatic", "donors": {"phosphoryl O of H₂PO₄": 1, "H₂O": 7}, "the_ligands'_movable_protons_are_on": {"phosphoryl O": 2}, "free_energy_above_it_with_no_outer_waters_kJ_per_mol": {"ωB97M-V": -2.2, "PBE0-D3(BJ)": -9.1, "r²SCAN-D4": -1.4, "LC-ωPBE-D3(BJ)": -11.4}}], "forms_compared_with_outer_waters": {"about": "Each is from its own search, and as DFT left it. Their free energies are by ωB97M-V and the learned potential's vibrations, and are unsure by about 10 kJ/mol. ", "forms": [{"form": "[Ce(H₂PO₄)(H₂O)₈]³⁺", "spin": "singlet", "shape": "tricapped trigonal prismatic", "donors": {"phosphoryl O of H₂PO₄": 1, "H₂O": 8}, "the_ligands'_movable_protons_are_on": {"phosphoryl O": 2}, "free_energy_kJ_per_mol": 0}, {"form": "[Ce(H₃PO₄)(OH)(H₂O)₅]³⁺", "spin": "singlet", "shape": "capped octahedral", "donors": {"phosphoryl O of H₃PO₄": 1, "H₂O": 5, "OH": 1}, "the_ligands'_movable_protons_are_on": {"phosphoryl O": 3}, "free_energy_kJ_per_mol": 0}]}, "its_clusters_with_outer_waters": [{"hydrogen_bonds_given_to_the_outer_waters": 14, "hydrogen_bonds_taken_from_them": 3, "ωB97M-V_charge_on_them_e": 0.9, "B3LYP-D4_bonds_to_the_centre_Å": {"phosphoryl O of H₂PO₄": [2.162], "H₂O": [2.408, 2.46, 2.486, 2.491, 2.506, 2.513, 2.546, 2.587]}, "ωB97M-V_chemical_potential_less_that_with_no_outer_waters_kJ_per_mol": -55.5}]}, {"species": "H₂PO₄⁻", "spin": "singlet", "the_ligands'_movable_protons_are_on": {"phosphoryl O": 2}, "most_positive_proton": {"on": "O", "ωB97M-V_charge_e": 0.425, "B3LYP-D4_bond_length_Å": 0.972}, "ωB97M-V_most_negative_donor's_charge_e": -1.15, "ωB97M-V_levels_eV": {"highest filled": -10.237, "lowest empty": 0.925}, "ωB97M-V_dipole_D": 7.3, "ωB97M-V_SMD_solvation_energy_kJ_per_mol": -314.3, "B3LYP-D4_zero_point_energy_kJ_per_mol": 95.9, "symmetry_number": 1, "searched": {"relaxations by the learned potential": 176, "constitutions ranked by DFT": 1, "forms that DFT began to relax": 2}, "its_clusters_with_outer_waters": [{"hydrogen_bonds_given_to_the_outer_waters": 2, "hydrogen_bonds_taken_from_them": 7, "ωB97M-V_charge_on_them_e": -0.21, "ωB97M-V_chemical_potential_less_that_with_no_outer_waters_kJ_per_mol": -25.5}, {"hydrogen_bonds_given_to_the_outer_waters": 2, "hydrogen_bonds_taken_from_them": 8, "ωB97M-V_charge_on_them_e": -0.24, "ωB97M-V_chemical_potential_less_that_with_no_outer_waters_kJ_per_mol": -30.9}, {"hydrogen_bonds_given_to_the_outer_waters": 2, "hydrogen_bonds_taken_from_them": 6, "ωB97M-V_charge_on_them_e": -0.21, "ωB97M-V_chemical_potential_less_that_with_no_outer_waters_kJ_per_mol": -27.9}]}, {"species": "[Ce(H₂PO₄)₂(H₂O)₇]²⁺", "spin": "singlet", "coordination_number": 9, "shape": "tricapped trigonal prismatic", "bonds_to_the_centre": [{"donor": "phosphoryl O of H₂PO₄", "B3LYP-D4_lengths_Å": [2.195, 2.224], "ωB97M-V_bond_orders": [0.9, 0.82]}, {"donor": "H₂O", "B3LYP-D4_lengths_Å": [2.488, 2.501, 2.502, 2.541, 2.544, 2.548, 2.641], "ωB97M-V_bond_orders": [0.41, 0.39, 0.39, 0.36, 0.36, 0.35, 0.28]}], "ωB97M-V_charges_e": {"Ce": 1.43, "H₂PO₄, on average": -0.46, "H₂O, on average": 0.21}, "the_ligands'_movable_protons_are_on": {"phosphoryl O": 4}, "most_positive_proton": {"on": "O", "ωB97M-V_charge_e": 0.441, "B3LYP-D4_bond_length_Å": 0.973}, "ωB97M-V_levels_eV": {"highest filled": -11.05, "lowest empty": -2.785}, "ωB97M-V_dipole_D": 38.2, "ωB97M-V_SMD_solvation_energy_kJ_per_mol": -1128.8, "B3LYP-D4_zero_point_energy_kJ_per_mol": 653.3, "symmetry_number": 1, "searched": {"relaxations by the learned potential": 560, "constitutions ranked by DFT": 64, "forms that DFT began to relax": 18}, "other_forms": [{"form": "[Ce(H₂PO₄)₂(H₂O)₆]²⁺", "spin": "singlet", "shape": "square antiprismatic", "donors": {"phosphoryl O of H₂PO₄": 2, "H₂O": 6}, "the_ligands'_movable_protons_are_on": {"phosphoryl O": 4}, "free_energy_above_it_with_no_outer_waters_kJ_per_mol": {"ωB97M-V": -9.4, "PBE0-D3(BJ)": -13.6, "r²SCAN-D4": -5.8, "LC-ωPBE-D3(BJ)": -16.2}}, {"form": "[Ce(H₂PO₄)(H₃PO₄)(OH)(H₂O)₅]²⁺", "spin": "singlet", "shape": "dodecahedral", "donors": {"phosphoryl O of H₂PO₄": 1, "phosphoryl O of H₃PO₄": 1, "H₂O": 5, "OH": 1}, "the_ligands'_movable_protons_are_on": {"phosphoryl O": 5}, "free_energy_above_it_with_no_outer_waters_kJ_per_mol": {"ωB97M-V": -5.1, "PBE0-D3(BJ)": -12.6, "r²SCAN-D4": -2.1, "LC-ωPBE-D3(BJ)": -15.6}}], "B3LYP-D4_harmonic_wavenumbers_cm⁻¹": "33i 22 40 45 57 66 78 90 95 103 116 119 128 136 138 146 152 153 161 164 170 177 180 190 206 216 221 235 238 249 250 259 262 264 272 287 294 320 334 351 367 368 379 383 390 405 447 466 469 493 499 502 503 507 513 517 523 535 561 568 587 697 763 851 866 875 900 917 930 955 986 1004 1029 1145 1161 1211 1254 1549 1560 1563 1566 1581 1584 1599 2654 3201 3351 3640 3730 3732 3738 3740 3740 3745 3749 3782 3790 3808 3813 3818 3822 3832", "B3LYP-D4_atoms_Å": "Ce 0.000 0.000 0.000; O 1.391 3.891 -0.801; P -0.002 3.409 -1.033; O -0.423 2.172 -0.225; O -0.292 3.077 -2.551; O -0.964 4.615 -0.668; O 1.802 0.531 -1.135; P 3.290 0.937 -0.974; O 3.793 0.556 0.383; O 4.132 0.270 -2.143; O 3.426 2.446 -1.346; O -0.831 -1.892 1.478; O 1.810 -1.686 0.593; O -2.445 -0.219 -0.481; O -0.636 0.434 -2.527; O 1.470 0.964 1.761; O -0.121 -2.079 -1.385; O -1.227 0.734 2.109; H -1.527 0.105 -2.737; H 0.208 -2.879 -0.942; H -1.137 -2.704 1.042; H -1.011 1.654 2.334; H 2.677 -1.244 0.685; H -2.940 0.616 -0.430; H 2.415 0.868 1.481; H 4.383 -0.656 -1.979; H -1.911 4.450 -0.823; H -2.192 0.719 1.998; H 1.394 0.525 2.623; H -0.031 -0.039 -3.123; H -2.904 -0.836 0.113; H 2.613 3.032 -1.120; H 1.633 -2.108 1.449; H -0.461 2.104 -2.700; H -1.496 -1.679 2.152; H -0.993 -2.307 -1.746", "forms_compared_with_outer_waters": {"about": "Each is from its own search, and as DFT left it. Their free energies are by ωB97M-V and the learned potential's vibrations, and are unsure by about 10 kJ/mol. ", "forms": [{"form": "[Ce(H₂PO₄)₂(H₂O)₇]²⁺", "spin": "singlet", "shape": "tricapped trigonal prismatic", "donors": {"phosphoryl O of H₂PO₄": 2, "H₂O": 7}, "the_ligands'_movable_protons_are_on": {"phosphoryl O": 4}, "free_energy_kJ_per_mol": 0}, {"form": "[Ce(H₂PO₄)₂(H₂O)₆]²⁺", "spin": "singlet", "shape": "square antiprismatic", "donors": {"phosphoryl O of H₂PO₄": 2, "H₂O": 6}, "the_ligands'_movable_protons_are_on": {"phosphoryl O": 4}, "free_energy_kJ_per_mol": 39}]}, "its_clusters_with_outer_waters": [{"hydrogen_bonds_given_to_the_outer_waters": 13, "hydrogen_bonds_taken_from_them": 6, "ωB97M-V_charge_on_them_e": 0.76, "B3LYP-D4_bonds_to_the_centre_Å": {"phosphoryl O of H₂PO₄": [2.199, 2.238], "H₂O": [2.452, 2.471, 2.511, 2.536, 2.593, 2.608, 2.661]}, "ωB97M-V_chemical_potential_less_that_with_no_outer_waters_kJ_per_mol": -57.6}], "the_first_cluster's_B3LYP-D4_atoms_Å": "Ce 0.000 0.000 0.000; O 1.346 3.990 -0.286; P 0.009 3.497 -0.768; O -0.469 2.184 -0.129; O 0.023 3.249 -2.338; O -1.063 4.608 -0.523; O 1.895 0.766 -0.811; P 3.351 1.151 -0.474; O 3.713 0.697 0.910; O 4.280 0.526 -1.583; O 3.522 2.696 -0.686; O -0.847 -2.051 1.228; O 1.894 -1.537 0.923; O -2.207 -0.463 -0.963; O -0.198 0.677 -2.566; O 1.181 0.984 2.089; O 0.559 -1.932 -1.504; O -1.578 0.533 1.826; H -1.056 0.471 -2.968; H 0.560 -2.783 -1.003; H -0.462 -2.894 0.888; H -1.543 1.463 2.171; H 2.703 -0.985 0.950; H -2.761 0.361 -1.094; H 2.145 0.937 1.884; H 3.915 -0.341 -1.952; H -1.971 4.295 -0.132; H -2.539 0.360 1.708; H 1.030 0.304 2.784; H 0.497 0.351 -3.211; H -2.754 -1.084 -0.418; H 2.664 3.234 -0.523; H 1.686 -1.700 1.866; H -0.013 2.255 -2.536; H -1.827 -2.155 1.176; H -0.134 -2.042 -2.208; O 0.361 -4.193 0.028; H -0.158 -4.944 -0.303; H 1.155 -4.578 0.431; O -1.693 3.082 2.733; H -0.773 3.452 2.687; H -1.981 3.188 3.652; O 1.676 -0.012 -4.308; H 1.335 -0.493 -5.078; H 2.277 -0.643 -3.851; O 3.094 -1.600 -2.564; H 3.538 -2.448 -2.713; H 2.235 -1.799 -2.116; O -2.726 3.296 -3.272; H -2.753 2.900 -4.157; H -1.775 3.405 -3.074; O -3.529 -2.073 0.754; H -4.145 -2.782 0.514; H -4.053 -1.350 1.169; O -1.598 -2.197 -3.107; H -1.575 -1.749 -3.966; H -2.024 -1.559 -2.496; O 0.953 3.725 2.545; H 1.099 2.754 2.514; H 1.167 4.003 1.630; O 0.694 -1.372 3.448; H 0.657 -1.793 4.319; H -0.076 -1.701 2.938; O -3.666 1.745 -1.259; H -3.352 2.275 -2.040; H -4.597 1.544 -1.439; O -4.349 0.327 1.674; H -4.817 0.566 2.489; H -4.674 0.943 0.997; O -3.212 3.796 0.551; H -3.441 2.992 0.028; H -2.796 3.482 1.388"}], "run_times": ["a search by a learned potential (OrbMol-v2, with a cheap continuum), with single points by B3LYP-D4 in C-PCM water in PySCF (32 atoms): 783 s on 16 vCPUs (AMD EPYC).", "relaxation of the likeliest forms by B3LYP-D4 in C-PCM water, in PySCF, 6 runs (29 to 39 atoms): 345 to 3,807 s each on 16 vCPUs (AMD EPYC, Intel Xeon).", "a search by a learned potential (OrbMol-v2, with a cheap continuum), with single points and forces by B3LYP-D4 in C-PCM water in PySCF, 3 runs (32 to 39 atoms): 991 to 3,656 s each on 16 vCPUs (AMD EPYC).", "a search by a learned potential (OrbMol-v2, with a cheap continuum and a closed-shell stand-in for the centre), with single points and forces by B3LYP-D4 in C-PCM water in PySCF, 2 runs (32 to 39 atoms): 1,721 to 4,091 s each on 16 vCPUs (AMD EPYC, Intel Xeon).", "a search by a learned potential (OrbMol-v2, with a cheap continuum), with single points by B3LYP-D4 in C-PCM water in PySCF, 2 runs (3 to 7 atoms): 18 to 44 s each on 8 vCPUs (AMD EPYC).", "relaxation of the likeliest forms by B3LYP-D4 in C-PCM water, in PySCF, 2 runs (3 to 7 atoms): 17 to 50 s each on 4 vCPUs (AMD EPYC).", "vibrations by B3LYP-D4 in C-PCM water, in PySCF, 2 runs (3 to 7 atoms): 5 to 67 s each on 4 vCPUs (AMD EPYC).", "def2-TZVPD single points in PySCF, in four functionals in SMD water, and in ωB97M-V also in C-PCM and a vacuum, 3 runs (3 to 7 atoms): 11 to 94 s each on 4 vCPUs (AMD EPYC).", "def2-TZVPD single points in PySCF, in four functionals in SMD water, and in ωB97M-V also in C-PCM and a vacuum, 8 runs (26 to 35 atoms): 941 to 2,170 s each on 8 vCPUs (AMD EPYC).", "vibrations by B3LYP-D4 in C-PCM water, in PySCF, 9 runs (29 to 36 atoms): 1,083 to 2,782 s each on 32 vCPUs (AMD EPYC, Intel Xeon).", "a search of outer waters by a learned potential (OrbMol-v2, with a cheap continuum), 7 runs (43 to 72 atoms): 651 to 2,271 s each on 32 vCPUs (AMD EPYC, Intel Xeon).", "relaxation with outer waters by B3LYP-D4 in C-PCM water, in PySCF, 8 runs (65 to 72 atoms): 1,771 to 6,261 s each on 32 vCPUs (AMD EPYC, Intel Xeon).", "a search of outer waters by a learned potential (OrbMol-v2, with a cheap continuum), with a closed-shell stand-in for the centre, 4 runs (65 to 72 atoms): 1,619 to 3,272 s each on 32 vCPUs (AMD EPYC, Intel Xeon).", "def2-TZVPD single points in PySCF, in three functionals in SMD water, 3 runs (68 to 72 atoms): 1,740 to 2,121 s each on 60 vCPUs (AMD EPYC, Intel Xeon).", "def2-TZVPD single points in PySCF, in three functionals in SMD water (65 atoms): 2,180 s on 32 vCPUs (AMD EPYC).", "vibrations with outer waters by B3LYP-D4 in C-PCM water, in PySCF, 14 runs (43 to 72 atoms): 1,238 to 9,435 s each on 32 vCPUs (AMD EPYC, Intel Xeon).", "relaxation with outer waters by B3LYP-D4 in C-PCM water, in PySCF, 3 runs (43 atoms): 320 to 361 s each on 16 vCPUs (AMD EPYC, Intel Xeon).", "def2-TZVPD single points in PySCF, in three functionals in SMD water, 3 runs (43 atoms): 411 to 801 s each on 16 vCPUs (AMD EPYC).", "def2-TZVPD single points in PySCF, in four functionals in SMD water, and in ωB97M-V also in C-PCM and a vacuum, 3 runs (33 to 36 atoms): 1,237 to 1,439 s each on 16 vCPUs (AMD EPYC, Intel Xeon).", "vibrations with outer waters in PySCF, with no result as it passed its time limit: 10,804 s on 32 vCPUs (AMD EPYC).", "vibrations with outer waters by B3LYP-D4 in C-PCM water, in PySCF (72 atoms): 4,265 s on 60 vCPUs (Intel Xeon)."]}